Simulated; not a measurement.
{"formula": "Y2Si4CN6", "space_group": "P2_1/c", "property": "lattice thermal conductivity", "of": {"temperature_K": 300}, "method": {"name": "the phonons' Boltzmann equation with three-phonon, four-phonon and isotope scattering, and wave-like tunnelling between branches, on forces from r²SCAN", "program": "The DFT code, phono3py 4.13 and FourPhonon 1.3, with our own scripts for the force constants", "known_error": "Our test against measurement left out runs that failed such a check."}, "notes": ["The crystal is taken as perfectly ordered, and any mixing of its elements on one kind of site, as in a solid solution, would usually lower the conductivity, and greatly if their masses differ widely.", "An element's sites are numbered in the order in which the structure lists them.", "Wavevectors q are in the reciprocal axes of the conventional cell.", "The remaining notes are on the crystal's structure and ground state.", "The gap in r²SCAN is typically 20 to 30% too narrow, by our tests."], "caution": "Some of these results are doubtful; see the notes after them.", "values": {"conductivity_W_per_m_K": null}, "structure": {"cell": {"a": 5.921, "b": 9.922, "c": 11.882, "beta": 119.63}, "sites": [["Y", "4e", 0.1562, 0.0875, 0.4185], ["Y", "4e", 0.1703, 0.066, 0.9053], ["Si", "4e", 0.1772, 0.2276, 0.659], ["Si", "4e", 0.2993, 0.706, 0.8238], ["Si", "4e", 0.3362, 0.7119, 0.5792], ["Si", "4e", 0.495, 0.5205, 0.2496], ["C", "4e", 0.4762, 0.7085, 0.2466], ["N", "4e", 0.0037, 0.2097, 0.0018], ["N", "4e", 0.0184, 0.2378, 0.2455], ["N", "4e", 0.2015, 0.054, 0.6371], ["N", "4e", 0.2603, 0.5361, 0.7788], ["N", "4e", 0.4405, 0.5441, 0.6016], ["N", "4e", 0.4614, 0.7155, 0.9901]], "relaxed_in": "r²SCAN", "starting_structure": "a calculated one from the Materials Project"}, "ground_state": {"method": "r²SCAN", "program": "dft", "energy_above_hull_meV_per_atom": 0, "magnetic_order": "none"}, "notes_on_the_results": {"notes": ["The conductivity isn't settled, since the mesh of phonons is too coarse for it.", "The solution itself came to 3.35 W/(m K), as a mean over directions. That and the figures below may be far off, and count as no values. The force constants were fitted to the forces in 70 randomly displaced supercells, with Born charges found by perturbation theory with r²SCAN.", "By direction, the solution came to 3.73 W/(m K) along a, 2.96 along b and 3.23 along c, and its principal values are 2.96, 3.23 and 3.86. The lowest lies along b.", "The heat capacity is 2.19 MJ/(m³ K). In displacements as large as classical thermal motion's, the cubic forces are 11% of the harmonic ones. The strongest bonds set that figure, which says little of a loosely held atom. Over all the modes, most of which carry little heat, the phonons' widths are on average 1.5% of their frequencies. Four-phonon collisions make 13% of the scattering of those that carry the heat.", "Half of the heat is carried by phonons below 89 cm⁻¹, and nine tenths below 491, in a spectrum that reaches 1026. Half is carried by free paths of over 10.0 nm, in modes that hold 0.75% of the heat capacity. Half is carried by phonons that are faster than 3.3 km/s, and half by those that live longer than 4.3 ps. These medians follow whichever modes still carry the heat, so more scattering can raise them.", "By frequency, in steps of 100 cm⁻¹ from zero, the shares of the heat are 54, 16, 10, 7, 3 and 5%, with 5% above 600. By branch, counted from the lowest at each wavevector, the first 6 carry 24, 18, 6, 1, 2 and 3%, and the other 150 together 45%.", "These are the 8 modes with the largest shares of the heat on this mesh of 63 wavevectors, each with its number of equivalent wavevectors, its frequency, speed and lifetime, and their joint share: branch 1 at q = (0, 1/3, 0), ×2, 53 cm⁻¹, 4.2 km/s, 35 ps, 11.4%; branch 1 at q = (1/7, 0, 0), ×2, 45 cm⁻¹, 4.4 km/s, 30 ps, 7.1%; branch 2 at q = (1/7, 0, 0), ×2, 49 cm⁻¹, 4.7 km/s, 25 ps, 6.7%; branch 2 at q = (0, 1/3, 0), ×2, 55 cm⁻¹, 4.6 km/s, 11 ps, 4.2%; branch 2 at q = (1/7, 0, −1/3), ×2, 49 cm⁻¹, 4.5 km/s, 14 ps, 4.0%; branch 1 at q = (0, 0, 1/3), ×2, 52 cm⁻¹, 4.1 km/s, 12 ps, 2.8%; branch 3 at q = (1/7, 1/3, 0), ×4, 72 cm⁻¹, 3.9 km/s, 6.6 ps, 2.6%; branch 2 at q = (0, 0, 1/3), ×2, 55 cm⁻¹, 4.3 km/s, 9.8 ps, 2.6%. The modes nearest Γ also stand for the longer waves that the mesh misses, so their shares, and those of the lowest frequencies, depend on the mesh.", "It would be 17% higher without four-phonon scattering, 1% higher with one isotope of each element, and the same by relaxation times. Tunnelling between modes gives 18% of it, or 0.60 W/(m K), which is left out of the shares of the heat above. Our own correction for the longest sound waves, which phono3py's mesh samples poorly, gives 16% of the conductivity. In grains of 100 nm, whose walls scatter every phonon, it is 2.62 W/(m K), or 78% as much. That includes 0.60 W/(m K) of tunnelling, which was calculated again with the walls' scattering added to the modes' widths. Of the heat in those grains, tunnelling aside, half is carried below 143 cm⁻¹ and nine tenths below 545, and the lowest three branches carry 32%. With tunnelling, the conductivity within such a grain is 2.95 W/(m K) along a, 2.05 along b and 2.83 along c. Tunnelling isn't calculated again for the mean values without four-phonon scattering and with one isotope of each element, but is held at 0.60 W/(m K).", "By the fitted force constants, the lowest optical mode at Γ is 74 cm⁻¹, with 45% of its kinetic energy on Y (24% on Y2 and 21% on Y1), 37% on N (14% on N6 and 12% on N1) and 16% on Si; and the lowest mode of the waves that double the cell, at q = (0, 1/2, 1/2), is 57 cm⁻¹, with 80% of its kinetic energy on Y (53% on Y2 and 28% on Y1) and 13% on N. A mode can be low because its atoms are heavy, so these shares needn't show which atom is held most loosely.", "A separate calculation of its harmonic spectrum, by frozen waves, found no imaginary mode at its own wavevectors."]}, "run_times": {"this_property": ["Drawing of randomly displaced supercells: 9 s on 4 vCPUs (Intel Xeon).", "r²SCAN single point, 74 runs: from 10 s (156 atoms, 2 k-points) to 56 s (260 atoms, 4 k-points) on 16 vCPUs, summing to 32 min.", "r²SCAN DFPT permittivity and Born charges with their ground state (52 atoms, 16 k-points, further k-points of its own for the field's response): 56 s on 16 vCPUs (AMD EPYC).", "phono3py and FourPhonon, phonon Boltzmann transport with three-phonon scattering and randomly sampled four-phonon processes, after a fit of force constants to given forces (52 atoms, 63 three-phonon q-points): 27 min on 16 vCPUs (AMD EPYC).", "Together these used 16 vCPU-hours."]}}